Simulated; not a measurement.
{"formula": "LaZnInS3", "space_group": "Pnma", "property": "lattice thermal conductivity", "of": {"temperature_K": 600}, "method": {"name": "the phonons' Boltzmann equation with three-phonon, four-phonon and isotope scattering, and wave-like tunnelling between branches, on forces from r²SCAN", "program": "The DFT code, phono3py 4.13 and FourPhonon 1.3, with our own scripts for the force constants", "known_error": "In our tests near 300 K, some in PBEsol, crystals that were too anharmonic for this method or had imaginary modes came out at 0.3 to 4 times the measured value."}, "notes": ["The crystal is taken as perfectly ordered, and any mixing of its elements on one kind of site, as in a solid solution, would usually lower the conductivity, and greatly if their masses differ widely.", "Wavevectors q are in the reciprocal axes of the conventional cell.", "The remaining notes are on the crystal's structure and ground state.", "The gap in r²SCAN is typically 20 to 30% too narrow, by our tests."], "caution": "Some of these results are doubtful; see the notes after them.", "values": {"conductivity_W_per_m_K": null}, "structure": {"cell": {"a": 11.442, "b": 4.228, "c": 12.042}, "sites": [["La", "4c", 0.0188, 0.25, 0.1733], ["Zn", "4c", 0.2494, 0.25, 0.805], ["In", "4c", 0.1583, 0.25, 0.5199], ["S", "4c", 0.1074, 0.25, 0.9407], ["S", "4c", 0.2815, 0.25, 0.2072], ["S", "4c", 0.4481, 0.25, 0.8387]], "relaxed_in": "r²SCAN", "starting_structure": "a calculated one from the Open Quantum Materials Database"}, "ground_state": {"method": "r²SCAN", "program": "dft", "energy_above_hull_meV_per_atom": 100, "magnetic_order": "none"}, "notes_on_the_results": {"notes": ["The conductivity isn't settled, since in displacements as large as thermal motion's at 600 K the cubic forces are 31.7% of the harmonic ones, and we trust force constants of the lattice at rest only up to 30%. The fitted force constants give no imaginary phonon.", "Its phonons' widths are on average 14.3% of their frequencies, where we trust this perturbation theory only up to 8%. Without four-phonon scattering, whose calculated rates are unsure once they are so high, the mean width would be 8.1%. The solution itself came to 0.42 W/(m K), as a mean over directions. That and the figures below may be far off, and count as no values. In our tests, crystals that were too anharmonic mostly came out at 0.4 to 0.9 times their measured conductivities, but CuI at 4 times. The force constants were fitted to the forces in 58 randomly displaced supercells, with Born charges found by perturbation theory with r²SCAN.", "By direction, the solution came to 0.43 W/(m K) along a, 0.47 along b and 0.36 along c.", "The heat capacity is 1.68 MJ/(m³ K). In displacements as large as classical thermal motion's, the cubic forces are 32% of the harmonic ones. The strongest bonds set that figure, which says little of a loosely held atom. Over all the modes, most of which carry little heat, the phonons' widths are on average 14.3% of their frequencies, and would be 8.1% without four-phonon scattering. Four-phonon collisions make 36% of the scattering of those that carry the heat.", "Half of the heat is carried by phonons below 39 cm⁻¹, and nine tenths below 168, in a spectrum that reaches 336. Half is carried by free paths of over 1.6 nm, in modes that hold 1.3% of the heat capacity. Half is carried by phonons that are faster than 1.5 km/s, and half by those that live longer than 1.2 ps. These medians follow whichever modes still carry the heat, so more scattering can raise them.", "By frequency, in steps of 25 cm⁻¹ from zero, the shares of the heat are 37, 19, 12, 11, 7, 4, 1, 2, 2 and 2%, with 3% above 250. By branch, counted from the lowest at each wavevector, the first 6 carry 17, 15, 9, 4, 1 and 3%, and the other 66 together 50%.", "These are the 8 modes with the largest shares of the heat on this mesh of 275 wavevectors, each with its number of equivalent wavevectors, its frequency, speed and lifetime, and their joint share: branch 2 at q = (0, 1/11, 0), ×2, 17 cm⁻¹, 2.2 km/s, 15 ps, 4.8%; branch 1 at q = (1/5, 0, 0), ×2, 13 cm⁻¹, 2.2 km/s, 18 ps, 4.3%; branch 3 at q = (0, 0, 1/5), ×2, 20 cm⁻¹, 3.5 km/s, 6.0 ps, 3.4%; branch 1 at q = (0, 1/11, 1/5), ×4, 17 cm⁻¹, 1.8 km/s, 10 ps, 3.3%; branch 2 at q = (0, 1/11, 1/5), ×4, 20 cm⁻¹, 1.9 km/s, 6.7 ps, 2.5%; branch 4 at q = (1/5, 0, 0), ×2, 23 cm⁻¹, 3.5 km/s, 3.9 ps, 2.4%; branch 1 at q = (1/5, 1/11, 0), ×4, 19 cm⁻¹, 1.9 km/s, 5.9 ps, 2.0%; branch 2 at q = (1/5, 0, 1/5), ×4, 17 cm⁻¹, 2.0 km/s, 5.7 ps, 1.9%. The modes nearest Γ also stand for the longer waves that the mesh misses, so their shares, and those of the lowest frequencies, depend on the mesh. The four-phonon rates are sampled at random, so the lifetime and share of a mode that is scattered mostly that way can be far off.", "It would be 38% higher without four-phonon scattering, the same with one isotope of each element, and the same by relaxation times, which treat every collision as resisting the flow. Tunnelling between modes gives 57% of it, or 0.24 W/(m K), which is left out of the shares of the heat above. Our own correction for the longest sound waves, which phono3py's mesh samples poorly, gives 6% of the conductivity. In grains of 100 nm, whose walls scatter every phonon, it is 0.41 W/(m K), or 98% as much. That includes 0.24 W/(m K) of tunnelling, which was calculated again with the walls' scattering added to the modes' widths. Of the heat in those grains, tunnelling aside, half is carried below 45 cm⁻¹ and nine tenths below 175, and the lowest three branches carry 38%. With tunnelling, the conductivity within such a grain is 0.41 W/(m K) along a, 0.45 along b and 0.35 along c. Tunnelling isn't calculated again for the mean values without four-phonon scattering and with one isotope of each element, but is held at 0.24 W/(m K).", "By the fitted force constants, the lowest optical mode at Γ is 22 cm⁻¹, moving the atoms mostly along b, with 97% of its kinetic energy on In; and the lowest mode of the waves that double the cell, at q = (0, 0, 1/2), is 19 cm⁻¹, moving the atoms mostly along b, with 88% of its kinetic energy on In. Under 40 cm⁻¹ the fit can be off by tens of cm⁻¹, and can hide a weak instability. A mode can be low because its atoms are heavy, so these shares needn't show which atom is held most loosely.", "At 600 K its phonons are strongly damped. Heat then also shifts their frequencies, which is left out, and can change the value by a third or more.", "A separate calculation of its harmonic spectrum, by frozen waves, found no imaginary mode at its own wavevectors."]}, "run_times": {"this_property": ["Drawing of randomly displaced supercells: 1 s on 4 vCPUs (Intel Xeon).", "r²SCAN single point, 62 runs: from 12 s (72 atoms, 4 k-points) to 2.0 min (120 atoms, 2×2×2 k-mesh) on 16 vCPUs (Intel Xeon), summing to 46 min.", "r²SCAN DFPT permittivity and Born charges with their ground state (24 atoms, 40 k-points, further k-points of its own for the field's response): 2.3 min on 16 vCPUs (Intel Xeon).", "phono3py and FourPhonon, phonon Boltzmann transport with three-phonon scattering and randomly sampled four-phonon processes, after a fit of force constants to given forces (24 atoms, 275 three-phonon q-points): 5.1 min on 16 vCPUs (AMD EPYC).", "Together these used 14 vCPU-hours."]}}